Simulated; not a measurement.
{"formula": "Re4Si7", "space_group": "Cm", "property": "relaxed structure and ground state", "method": {"name": "optB88-vdW", "program": "VASP 6.6.1", "in_general": "The crystal is relaxed with density functional theory in VASP, a plane-wave PAW code, using optB88-vdW, a nonlocal van der Waals functional, with spin. DFT starts from a learned potential's guess (PET-MAD or PET-OMat) where that lies near the starting structure, and from the starting structure too where the guess goes far. A few collinear magnetic orders are tried wherever a moment survives, and the relaxation keeps the starting symmetry unless such an order lowers it. All this is at 0 K, for perfectly ordered crystals, without zero-point energy, spin–orbit coupling or a Hubbard U. VASP gives the energies, forces and stresses, and our own optimiser moves the atoms and the cell, with the stress corrected for the finite cutoff.", "caveats": ["The semiconductor called ReSi₂ lacks an eighth of that Si. This is Re₄Si₇, with those vacancies ordered."]}, "values": {"volume_Å3_per_atom": 14.07, "density_g_per_cm3": 10.1, "formation_energy_eV_per_atom": -0.284, "band_gap_eV": 0.0, "magnetic_order": "none"}, "structure": {"cell": {"a": 23.384, "b": 3.176, "c": 8.351, "beta": 93.07}, "sites": [["Re", "2a", 0, 0, 0], ["Re", "2a", 0.1158, 0, 0.8609], ["Re", "2a", 0.2456, 0, 0.742], ["Re", "2a", 0.371, 0, 0.6079], ["Re", "2a", 0.4968, 0, 0.4781], ["Re", "2a", 0.6216, 0, 0.3733], ["Re", "2a", 0.7456, 0, 0.2574], ["Re", "2a", 0.8703, 0, 0.1152], ["Si", "2a", 0.0382, 0, 0.2849], ["Si", "2a", 0.0776, 0, 0.5751], ["Si", "2a", 0.1763, 0, 0.1183], ["Si", "2a", 0.2023, 0, 0.4502], ["Si", "2a", 0.3282, 0, 0.3124], ["Si", "2a", 0.3428, 0, 0.8926], ["Si", "2a", 0.4525, 0, 0.1836], ["Si", "2a", 0.5297, 0, 0.7797], ["Si", "2a", 0.5828, 0, 0.0753], ["Si", "2a", 0.6635, 0, 0.6801], ["Si", "2a", 0.7622, 0, 0.9717], ["Si", "2a", 0.7894, 0, 0.5483], ["Si", "2a", 0.9158, 0, 0.417], ["Si", "2a", 0.9244, 0, 0.7919]], "relaxed_in": "optB88-vdW", "starting_structure": "a calculated one from the Materials Project", "before_relaxation": {"space_group": "Cm", "cell": {"a": 23.299, "b": 3.159, "c": 8.344, "beta": 92.85}, "sites": [["Re", "2a", 0, 0, 0], ["Re", "2a", 0.1162, 0, 0.8603], ["Re", "2a", 0.2461, 0, 0.7404], ["Re", "2a", 0.3714, 0, 0.6063], ["Re", "2a", 0.4967, 0, 0.479], ["Re", "2a", 0.6219, 0, 0.3702], ["Re", "2a", 0.746, 0, 0.2569], ["Re", "2a", 0.8705, 0, 0.114], ["Si", "2a", 0.0378, 0, 0.2848], ["Si", "2a", 0.0777, 0, 0.5751], ["Si", "2a", 0.1742, 0, 0.1253], ["Si", "2a", 0.2032, 0, 0.4507], ["Si", "2a", 0.3285, 0, 0.3119], ["Si", "2a", 0.3433, 0, 0.8905], ["Si", "2a", 0.4525, 0, 0.1844], ["Si", "2a", 0.5306, 0, 0.7798], ["Si", "2a", 0.5824, 0, 0.0745], ["Si", "2a", 0.6639, 0, 0.6784], ["Si", "2a", 0.7619, 0, 0.9712], ["Si", "2a", 0.7896, 0, 0.5455], ["Si", "2a", 0.9153, 0, 0.4139], ["Si", "2a", 0.9261, 0, 0.7871]]}}, "notes_on_the_results": {"notes": ["Relaxed Re₄Si₇: space group Cm, 22 atoms in the primitive cell, 14.07 Å³ per atom, 10.10 g/cm³", "Neighbours: Re1, Re2, Re3, Re4 and Re5 have 8 Si at 2.41 to 2.63 Å and 4 Re at 3.00 to 3.24 Å. Re6 has 10 Si at 2.52 to 3.00 Å and 4 Re (1 at 3.09, 1 at 3.11 and 2 at 3.18 Å). Re7 has 8 Si at 2.44 to 2.58 Å and 4 Re (1 at 3.11, 2 at 3.18 and 1 at 3.21 Å). Re8 has 9 Si at 2.50 to 3.04 Å and 4 Re (2 at 3.18, 1 at 3.21 and 1 at 3.23 Å). Si1, Si2 and Si4 have 5 Re at 2.50 to 2.59 Å and 5 Si at 2.55 to 2.81 Å. Si3 has 5 Re (3 at 2.51 and 2 at 3.00 Å) and 5 Si (2 at 2.71, 1 at 2.81 and 2 at 2.89 Å). Si5, Si7, Si10, Si12 and Si13 have 5 Re at 2.49 to 2.69 Å and 4 Si at 2.66 to 2.72 Å. Si6 has 4 Re (3 at 2.50 and 1 at 2.54 Å) and 4 Si (2 at 2.58 and 2 at 2.65 Å). Si8 has 5 Re (2 at 2.55, 1 at 2.59 and 2 at 2.63 Å) and 5 Si (2 at 2.63, 1 at 2.70 and 2 at 2.94 Å). Si9 has 5 Re (2 at 2.54, 2 at 2.56 and 1 at 2.60 Å) and 5 Si (2 at 2.62, 1 at 2.70 and 2 at 2.71 Å). Si11 has 4 Re (1 at 2.44, 2 at 2.50 and 1 at 2.74 Å) and 4 Si (2 at 2.58 and 2 at 2.89 Å). Si14 has 4 Re (1 at 2.41, 2 at 2.50 and 1 at 3.04 Å) and 4 Si (2 at 2.65 and 2 at 2.94 Å).", "Formation energy: −0.284 eV per atom, from hcp Re (space group P6_3/mmc) and Si (space group Fd-3m).", "Magnetism: no moments. No lower state came from starting with parallel spins.", "Band gap (optB88-vdW): none, as the valence and conduction bands overlap, by at least 0.09 eV. The density of states at the Fermi level, averaged over about 0.1 eV, is 0.04 per eV per atom."]}, "run_times": {"this_calculation": ["The learned potential PET-MAD, first guess at the structure, which DFT may not use (22 atoms): 14 s on 4 vCPUs (AMD EPYC).", "VASP, optB88-vdW single point, 4 runs (22 atoms): from 58 s (80 k-points, light settings) to 3.9 min (80 k-points, spin-polarised, light settings) on 32 vCPUs, summing to 9.2 min.", "The learned potential PET-OMat, finite-difference Hessian to precondition DFT's relaxation (22 atoms): 10 s on 4 vCPUs (AMD EPYC).", "VASP, optB88-vdW relaxation (22 atoms, 60 k-points, 5 steps): 6.1 min on 32 vCPUs (AMD EPYC).", "VASP, optB88-vdW single point with band energies (22 atoms, 144 k-points, bands at 597 k-points): 18 min on 32 vCPUs (AMD EPYC).", "Together these used 18 vCPU-hours."]}}